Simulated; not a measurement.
{"formula": "Hf4ZnP", "space_group": "I422", "property": "Bader charges", "method": {"name": "r²SCAN, with Bader's analysis of the density", "program": "our DFT code", "known_error": "In our tests on over 100 crystals, our DFT code's and VASP's mean charges of an element differed by 0.01 e in the median, and by about 0.3 e at most, in perchlorates, where our DFT code's match a calculation with all the electrons."}, "notes": ["A Bader charge is not an oxidation state: in a salt it's usually smaller, and in an alloy it also counts how the atoms share the space.", "Our own script averages the atoms' charges, and gives any maximum of the density on a bond between two like atoms of a non-metal or metalloid to those atoms.", "Electrons between the atoms, as in an electride, count as an atom's unless the density has a maximum there.", "The values leave out spin–orbit coupling."], "structure": {"cell": {"a": 6.495, "c": 5.252}, "sites": [["Hf", "8j", 0.156, 0.656, 0.25], ["Zn", "2a", 0, 0, 0], ["P", "2b", 0, 0, 0.5]], "relaxed_in": "r²SCAN", "starting_structure": "a calculated one, made by putting other elements into a structure from the Materials Project or the Crystallography Open Database and relaxing it with the learned potential PET-OMat"}, "values": {"mean_charges_e": {"Hf": 0.77, "Zn": -1.25, "P": -1.83}, "mean_basin_volumes_Å3": {"Hf": 18.0, "Zn": 17.9, "P": 20.9}}, "ground_state": {"method": "r²SCAN", "program": "our DFT code", "energy_above_hull_meV_per_atom": 0, "magnetic_order": "none"}, "run_times": {"this_property": ["Our DFT code, r²SCAN single point with Bader charges (6 atoms, 768 k-points): 38 s on 4 vCPUs (AMD EPYC)."]}}